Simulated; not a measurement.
{"material": "ZrAs on SiGe(110)", "family": "metallic compounds on silicon and germanium", "design": {"semiconductor": "SiGe", "face": "(110)", "contact": "ZrAs"}, "name": "ZrAs on SiGe(110)", "semiconductor": "SiGe", "semiconductor_face": "(110)", "contact": "ZrAs", "contact_structure": "relaxed from COD 9008970", "contact_space_group": "P6_3/mmc", "spin": "none, so any magnetic order is left out", "terminating_element": null, "segregated_element": null, "method": "Periodic cells of alternating semiconductor and contact, each with two interfaces and its own orientation of the contact, which takes the strain. The learned potential PET-MAD chose each cell's endings and arrangement. Our DFT code then relaxed all but the semiconductor's middle in r²SCAN (PAW, 480 eV). A barrier joins r²SCAN's Fermi level to the bulk's HSE06 band edges through the electrostatic potential in that middle, with spin–orbit coupling in the valence edge. It and the interface energy are means of the cell's two interfaces. The interface energy is against the bulk semiconductor and the strained contact, whose strain energy is the learned potential's, at the chemical potentials given, which are in the middle of any range that is left free, and against the pure element for any added atoms. That with no reservoir has each cell at the potentials that favour it least, of those that the two crystals allow. A relaxation has settled once its forces are under 0.12 eV/Å and the next step promises under 0.03 eV, or once they are under 0.35 eV/Å and two steps have gained under 0.03 eV.", "check_against_measurements": {"summary": "This method failed its comparison with measurements on such contacts. Against published barriers of 12 compound contacts on Si and Ge, half of them sputtered nitrides and most with one reading, it was 0.30 eV off (root mean square). The difference between two contacts was 0.36 eV off, which is worse than the 0.26 eV of predicting none, and had the right sign in only 7 of 18 pairs that differ by 0.2 eV or more. Three of the nitrides, including the worst miss, had an amorphous layer at the interface, which the calculation lacks, but it fails without them too. SiGe and interface energies are unchecked. So these values are this method's, and aren't known to be a real contact's.", "properties": {}}, "notes": ["arsenic's chemical potential is against its layers as r²SCAN relaxed them, which lie much further apart than in grey arsenic", "every interface is clean and at 0 K; the search lets the outer 3 to 4 Å of each crystal mix, which for a reactive metal can take up most or all of the contact, as that may be only 11 Å thick", "the search is short and can miss the lowest arrangement, and the barriers have no image lowering or band bending", "the k-mesh is shifted to leave out the zone's centre, so states at a band's very edge aren't sampled; a negative barrier means that the Fermi level lies in the band, and its size is rough", "VASP supplied the band edges' small steps from the k-mesh to the true extrema, and the spin–orbit shift", "SiGe is an ordered crystal, which stands for the alloy with equal parts"], "caution": "Some of these results are doubtful; see the notes after them.", "electron_barrier_eV": 0.52, "hole_barrier_eV": 0.51, "hse06_band_gap_eV": 1.03, "interface_energy_J_per_m2": 1.16, "interface_energy_with_no_reservoir_J_per_m2": 2.15, "values_are": "means over the cells", "cells_without_a_result": 0, "barrier_standard_error_eV": 0.14, "barrier_standard_error_is": "from the 0.14 eV by which such a contact's cells usually scatter", "chemical_potentials_against_the_elements_eV": {"Si": 0.01, "Ge": 0.01, "Zr": -1.34, "As": -1.34}, "cells": [{"contact_face": "(0001)", "contact_strains_percent": [4.4, -6.4], "area_angstrom2": 87.0, "formula": "As49Ge57Si57Zr57", "electron_barrier_eV": 0.52, "hole_barrier_eV": 0.51, "interface_energy_J_per_m2": 1.16, "rough_electron_barriers_at_the_semiconductors_upper_and_lower_faces_from_the_field_in_its_middle_eV": [0.66, 0.39], "k_mesh": [4, 2, 1], "largest_force_eV_per_angstrom": 0.032, "relaxation_settled": true, "thickest_mixed_layer_angstrom": 1.6, "contact_atoms": 106, "contact_atoms_over_3.6_angstrom_from_the_semiconductors": 89, "structure_from_the_learned_potential": {"lattice_angstrom": [[3.921, 5.545, 0.0], [-11.762, 5.545, 0.0], [0.687, -2.24, 52.618]], "species": ["Zr", "Zr", "Zr", "Zr", "Zr", "Zr", "Zr", "As", "As", "As", "As", "As", "As", "As", "Zr", "Zr", "Zr", "Zr", "Zr", "Zr", "Zr", "Ge", "Si", "Ge", "Si", "Si", "Si", "Ge", "Ge", "Si", "Zr", "Si", "Ge", "Ge", "Si", "Ge", "Si", "Ge", "Si", "Ge", "Si", "Si", "Ge", "Si", "Si", "Ge", "Ge", "Si", "Si", "Si", "Si", "Ge", "Ge", "Ge", "Ge", "Si", "Si", "Si", "Si", "Ge", "Ge", "Ge", "Ge", "Si", "Si", "Si", "Si", "Ge", "Ge", "Ge", "Ge", "Si", "Si", "Si", "Si", "Ge", "Ge", "Ge", "Ge", "Si", "Si", "Si", "Si", "Ge", "Ge", "Ge", "Ge", "Si", "Si", "Si", "Si", "Ge", "Ge", "Ge", "Ge", "Si", "Si", "Si", "Si", "Ge", "Ge", "Ge", "Ge", "Ge", "Ge", "Ge", "Si", "Si", "Si", "Ge", "Si", "Si", "Ge", "Si", "Ge", "Si", "Ge", "Si", "Ge", "Ge", "Si", "Ge", "Si", "Si", "Ge", "Ge", "Si", "Ge", "Si", "Ge", "Ge", "Si", "Ge", "Si", "Ge", "Si", "Zr", "Zr", "Zr", "Zr", "Zr", "Zr", "Zr", "As", "As", "As", "As", "As", "As", "As", "Zr", "Zr", "Zr", "Zr", "Zr", "Zr", "Zr", "As", "As", "As", "As", "As", "As", "As", "Zr", "Zr", "Zr", "Zr", "Zr", "Zr", "Zr", "As", "As", "As", "As", "As", "As", "As", "Zr", "Zr", "Zr", "Zr", "Zr", "Zr", "Zr", "As", "As", "As", "As", "As", "As", "As", "Zr", "Zr", "Zr", "Zr", "Zr", "Zr", "Zr", "As", "As", "As", "As", "As", "As", "As", "Zr", "Zr", "Zr", "Zr", "Zr", "Zr", "Zr", "As", "As", "As", "As", "As", "As", "As"], "cartesian_positions_angstrom": [[-7.304, 3.684, -17.129], [2.191, 4.442, -17.119], [-6.782, 7.598, -17.11], [-1.172, 2.824, -17.102], [-10.154, 5.94, -17.12], [-3.964, 5.18, -17.088], [-0.57, 6.864, -17.08], [-2.729, 7.108, -15.621], [-8.974, 7.803, -15.62], [0.056, 4.696, -15.597], [-5.479, 9.426, -15.563], [-6.085, 5.543, -15.528], [-0.476, 0.715, -15.537], [-3.226, 3.106, -15.454], [-7.661, 9.543, -14.144], [-5.446, 3.442, -14.052], [-2.014, 5.109, -13.995], [1.36, 6.403, -14.002], [-4.792, 7.39, -13.99], [0.723, 2.632, -13.95], [-8.231, 5.798, -13.945], [-10.73, 5.996, -12.434], [-6.808, 7.394, -12.275], [-7.445, 3.793, -12.159], [-2.253, 7.257, -12.114], [-1.774, 2.834, -12.081], [2.388, 4.624, -12.076], [-3.86, 4.514, -12.0], [-0.061, 4.705, -11.969], [-9.058, 7.847, -11.893], [-5.901, 9.506, -10.939], [3.845, 5.64, -10.016], [-1.947, 1.631, -9.904], [-5.904, 6.824, -9.844], [0.045, 5.661, -9.8], [-2.011, 6.86, -9.765], [-3.936, 5.454, -9.798], [-9.675, 6.874, -9.734], [-7.781, 5.321, -9.777], [-7.856, 9.782, -7.935], [-5.946, 8.294, -7.879], [-1.978, 8.266, -7.836], [0.066, 4.199, -7.871], [-1.916, 2.843, -7.849], [-9.757, 8.33, -7.837], [-3.95, 4.111, -7.83], [-7.855, 4.074, -7.759], [-7.859, 5.539, -5.863], [-3.936, 5.535, -5.893], [0.013, 0.008, -5.904], [0.034, 5.548, -5.884], [-5.906, 6.92, -5.886], [-1.953, 6.896, -5.875], [-9.793, 6.944, -5.879], [-1.934, 1.41, -5.903], [-5.881, 8.317, -3.921], [-5.881, 2.772, -3.921], [1.96, 2.772, -3.921], [-1.96, 2.772, -3.921], [-7.841, 4.158, -3.921], [-3.921, 4.158, -3.921], [-7.841, 9.703, -3.921], [0.0, 4.158, -3.921], [-7.841, 5.545, -1.96], [-3.921, 5.545, -1.96], [0.0, 0.0, -1.96], [0.0, 5.545, -1.96], [-5.881, 6.931, -1.96], [-1.96, 6.931, -1.96], [-9.802, 6.931, -1.96], [-1.96, 1.386, -1.96], [-5.881, 8.317, 0.0], [-5.881, 2.772, 0.0], [1.96, 2.772, 0.0], [-1.96, 2.772, 0.0], [-7.841, 4.158, 0.0], [-3.921, 4.158, 0.0], [-7.841, 9.703, 0.0], [0.0, 4.158, 0.0], [-7.841, 5.545, 1.96], [-3.921, 5.545, 1.96], [0.0, 0.0, 1.96], [0.0, 5.545, 1.96], [-5.881, 6.931, 1.96], [-1.96, 6.931, 1.96], [-9.802, 6.931, 1.96], [-1.96, 1.386, 1.96], [-5.881, 8.317, 3.921], [-5.881, 2.772, 3.921], [1.96, 2.772, 3.921], [-1.96, 2.772, 3.921], [-7.841, 4.158, 3.921], [-3.921, 4.158, 3.921], [-7.841, 9.703, 3.921], [0.0, 4.158, 3.921], [-7.833, 5.554, 5.874], [-3.918, 5.533, 5.904], [0.001, 0.002, 5.882], [-0.026, 5.528, 5.892], [-5.865, 6.931, 5.885], [-1.964, 6.939, 5.901], [-9.801, 6.938, 5.888], [-1.981, 1.366, 5.867], [-7.814, 9.688, 7.833], [-7.813, 4.172, 7.832], [-0.066, 4.126, 7.852], [1.945, 2.807, 7.836], [-5.843, 8.318, 7.848], [-2.014, 2.724, 7.835], [-3.93, 4.173, 7.898], [-1.955, 8.303, 7.893], [-7.82, 5.65, 9.721], [-2.017, 1.215, 9.703], [-7.815, 11.083, 9.778], [-9.794, 6.961, 9.778], [-0.093, 5.444, 9.862], [-5.849, 6.988, 9.85], [-3.907, 5.553, 9.902], [-1.97, 6.97, 9.916], [-7.897, 4.367, 11.678], [-2.065, 2.467, 11.682], [-0.079, 3.893, 11.736], [-9.727, 8.331, 11.747], [-5.871, 8.48, 11.754], [-3.828, 4.069, 11.807], [-7.865, 9.854, 11.824], [-5.967, 2.901, 11.871], [-2.482, 1.28, 13.799], [-8.303, 5.391, 13.893], [-5.23, 7.611, 13.893], [-2.692, 7.337, 13.911], [3.563, 5.566, 13.926], [-2.659, 4.805, 13.96], [-0.111, 4.719, 13.972], [-9.506, 7.556, 13.991], [-6.004, 5.309, 14.278], [2.01, 4.248, 15.857], [-1.402, 2.89, 15.867], [-0.783, 6.654, 15.911], [-7.508, 3.609, 15.925], [-10.329, 5.824, 15.957], [-7.017, 7.32, 15.992], [-4.216, 5.14, 16.195], [1.376, 6.417, 17.386], [0.72, 2.436, 17.402], [-7.648, 9.521, 17.436], [-5.412, 3.197, 17.491], [-4.861, 7.277, 17.536], [-1.992, 4.871, 17.535], [-8.236, 5.606, 17.578], [-3.255, 2.948, 18.996], [-0.483, 0.572, 19.003], [0.145, 4.573, 19.011], [-8.933, 7.76, 19.03], [-2.725, 6.953, 19.058], [-5.563, 9.323, 19.059], [-6.081, 5.341, 19.069], [-6.788, 7.46, 20.763], [-7.331, 3.503, 20.77], [2.21, 4.302, 20.763], [-10.143, 5.893, 20.767], [-0.582, 6.665, 20.746], [-1.151, 2.705, 20.731], [-3.956, 5.065, 20.761], [-5.533, 9.319, 22.501], [-6.085, 5.353, 22.498], [-0.489, 0.612, 22.505], [-8.893, 7.735, 22.509], [-3.273, 2.969, 22.49], [0.077, 4.558, 22.49], [-2.717, 6.931, 22.491], [-7.652, 9.583, 24.022], [-8.209, 5.618, 24.018], [1.308, 6.404, 24.02], [0.749, 2.452, 24.026], [-5.403, 3.237, 24.009], [-2.046, 4.821, 24.014], [-4.845, 7.202, 24.01], [-6.971, 7.467, 25.531], [-3.61, 9.048, 25.528], [1.986, 4.298, 25.538], [-10.334, 5.883, 25.535], [-0.818, 6.672, 25.531], [-1.378, 2.711, 25.534], [-4.174, 5.088, 25.527], [-5.731, 9.314, 27.271], [-6.293, 5.354, 27.271], [-0.694, 0.602, 27.274], [-9.093, 7.73, 27.274], [-3.497, 2.977, 27.271], [-0.136, 4.56, 27.273], [-2.935, 6.936, 27.271], [-6.971, 7.47, 29.011], [-3.609, 9.048, 29.009], [1.986, 4.302, 29.01], [-10.335, 5.878, 29.011], [-0.812, 6.674, 29.008], [-1.377, 2.712, 29.01], [-4.174, 5.088, 29.01], [-7.654, 9.58, 30.532], [-8.205, 5.617, 30.524], [1.311, 6.413, 30.533], [0.751, 2.452, 30.522], [-5.402, 3.237, 30.53], [-2.045, 4.828, 30.526], [-4.844, 7.202, 30.528], [-5.524, 9.318, 32.038], [-6.078, 5.35, 32.038], [-0.482, 0.615, 32.046], [-8.891, 7.723, 32.039], [-3.273, 2.99, 32.05], [0.078, 4.56, 32.045], [-2.719, 6.936, 32.048], [-6.772, 7.447, 33.766], [-7.324, 3.51, 33.777], [2.201, 4.299, 33.782], [-10.128, 5.868, 33.79], [-0.584, 6.68, 33.781], [-1.156, 2.719, 33.806], [-3.96, 5.084, 33.802]]}, "structure_relaxed_in_r2scan": {"lattice_angstrom": [[3.921, 5.545, 0.0], [-11.762, 5.545, 0.0], [0.681, -2.194, 52.576]], "species": ["Zr", "Zr", "Zr", "Zr", "Zr", "Zr", "Zr", "As", "As", "As", "As", "As", "As", "As", "Zr", "Zr", "Zr", "Zr", "Zr", "Zr", "Zr", "Ge", "Si", "Ge", "Si", "Si", "Si", "Ge", "Ge", "Si", "Zr", "Si", "Ge", "Ge", "Si", "Ge", "Si", "Ge", "Si", "Ge", "Si", "Si", "Ge", "Si", "Si", "Ge", "Ge", "Si", "Si", "Si", "Si", "Ge", "Ge", "Ge", "Ge", "Si", "Si", "Si", "Si", "Ge", "Ge", "Ge", "Ge", "Si", "Si", "Si", "Si", "Ge", "Ge", "Ge", "Ge", "Si", "Si", "Si", "Si", "Ge", "Ge", "Ge", "Ge", "Si", "Si", "Si", "Si", "Ge", "Ge", "Ge", "Ge", "Si", "Si", "Si", "Si", "Ge", "Ge", "Ge", "Ge", "Si", "Si", "Si", "Si", "Ge", "Ge", "Ge", "Ge", "Ge", "Ge", "Ge", "Si", "Si", "Si", "Ge", "Si", "Si", "Ge", "Si", "Ge", "Si", "Ge", "Si", "Ge", "Ge", "Si", "Ge", "Si", "Si", "Ge", "Ge", "Si", "Ge", "Si", "Ge", "Ge", "Si", "Ge", "Si", "Ge", "Si", "Zr", "Zr", "Zr", "Zr", "Zr", "Zr", "Zr", "As", "As", "As", "As", "As", "As", "As", "Zr", "Zr", "Zr", "Zr", "Zr", "Zr", "Zr", "As", "As", "As", "As", "As", "As", "As", "Zr", "Zr", "Zr", "Zr", "Zr", "Zr", "Zr", "As", "As", "As", "As", "As", "As", "As", "Zr", "Zr", "Zr", "Zr", "Zr", "Zr", "Zr", "As", "As", "As", "As", "As", "As", "As", "Zr", "Zr", "Zr", "Zr", "Zr", "Zr", "Zr", "As", "As", "As", "As", "As", "As", "As", "Zr", "Zr", "Zr", "Zr", "Zr", "Zr", "Zr", "As", "As", "As", "As", "As", "As", "As"], "cartesian_positions_angstrom": [[-7.286, 3.649, -17.087], [2.176, 4.414, -17.111], [-6.74, 7.555, -17.074], [-1.163, 2.81, -17.107], [-10.14, 5.951, -17.095], [-3.959, 5.153, -17.089], [-0.576, 6.817, -17.073], [-2.726, 7.067, -15.597], [-8.953, 7.809, -15.586], [0.025, 4.631, -15.585], [-5.475, 9.43, -15.529], [-6.071, 5.536, -15.481], [-0.502, 0.685, -15.536], [-3.24, 3.074, -15.467], [-7.655, 9.588, -14.12], [-5.429, 3.433, -14.045], [-2.051, 5.056, -13.994], [1.292, 6.36, -14.031], [-4.771, 7.388, -13.948], [0.719, 2.587, -13.917], [-8.214, 5.802, -13.92], [-10.692, 5.977, -12.386], [-6.825, 7.449, -12.201], [-7.42, 3.8, -12.178], [-2.312, 7.228, -12.135], [-1.731, 2.721, -12.092], [2.259, 4.521, -12.151], [-3.839, 4.471, -11.987], [-0.142, 4.676, -11.969], [-9.1, 7.818, -11.778], [-5.798, 9.552, -10.835], [3.908, 5.614, -9.965], [-1.922, 1.556, -9.903], [-5.882, 6.822, -9.847], [0.046, 5.62, -9.787], [-1.999, 6.856, -9.778], [-3.911, 5.438, -9.799], [-9.682, 6.92, -9.613], [-7.782, 5.428, -9.692], [-7.851, 9.79, -7.909], [-5.951, 8.28, -7.864], [-1.988, 8.262, -7.842], [0.031, 4.196, -7.848], [-1.934, 2.813, -7.859], [-9.768, 8.38, -7.755], [-3.962, 4.101, -7.831], [-7.864, 4.071, -7.758], [-7.868, 5.533, -5.861], [-3.934, 5.524, -5.896], [0.014, 0.014, -5.888], [0.015, 5.553, -5.88], [-5.903, 6.906, -5.88], [-1.963, 6.905, -5.876], [-9.797, 6.944, -5.855], [-1.944, 1.405, -5.902], [-5.881, 8.317, -3.921], [-5.881, 2.772, -3.921], [1.96, 2.772, -3.921], [-1.96, 2.772, -3.921], [-7.841, 4.158, -3.921], [-3.921, 4.158, -3.921], [-7.841, 9.703, -3.921], [0.0, 4.158, -3.921], [-7.841, 5.545, -1.96], [-3.921, 5.545, -1.96], [0.0, 0.0, -1.96], [0.0, 5.545, -1.96], [-5.881, 6.931, -1.96], [-1.96, 6.931, -1.96], [-9.802, 6.931, -1.96], [-1.96, 1.386, -1.96], [-5.881, 8.317, 0.0], [-5.881, 2.772, 0.0], [1.96, 2.772, 0.0], [-1.96, 2.772, 0.0], [-7.841, 4.158, 0.0], [-3.921, 4.158, 0.0], [-7.841, 9.703, 0.0], [0.0, 4.158, 0.0], [-7.841, 5.545, 1.96], [-3.921, 5.545, 1.96], [0.0, 0.0, 1.96], [0.0, 5.545, 1.96], [-5.881, 6.931, 1.96], [-1.96, 6.931, 1.96], [-9.802, 6.931, 1.96], [-1.96, 1.386, 1.96], [-5.881, 8.317, 3.921], [-5.881, 2.772, 3.921], [1.96, 2.772, 3.921], [-1.96, 2.772, 3.921], [-7.841, 4.158, 3.921], [-3.921, 4.158, 3.921], [-7.841, 9.703, 3.921], [0.0, 4.158, 3.921], [-7.832, 5.549, 5.874], [-3.919, 5.53, 5.897], [0.007, 0.002, 5.877], [-0.022, 5.526, 5.886], [-5.865, 6.928, 5.88], [-1.963, 6.933, 5.896], [-9.796, 6.941, 5.887], [-1.978, 1.365, 5.863], [-7.806, 9.693, 7.824], [-7.814, 4.162, 7.828], [-0.059, 4.122, 7.838], [1.954, 2.812, 7.83], [-5.846, 8.315, 7.837], [-2.009, 2.721, 7.826], [-3.932, 4.16, 7.884], [-1.958, 8.293, 7.886], [-7.819, 5.637, 9.711], [-2.007, 1.214, 9.688], [-7.797, 11.099, 9.75], [-9.778, 6.971, 9.768], [-0.081, 5.437, 9.835], [-5.847, 6.971, 9.829], [-3.915, 5.532, 9.877], [-1.977, 6.941, 9.893], [-7.903, 4.367, 11.681], [-2.081, 2.47, 11.659], [-0.083, 3.898, 11.722], [-9.719, 8.343, 11.735], [-5.857, 8.453, 11.73], [-3.862, 4.056, 11.792], [-7.847, 9.851, 11.777], [-5.986, 2.864, 11.84], [-2.435, 1.288, 13.797], [-8.298, 5.417, 13.87], [-5.23, 7.607, 13.898], [-2.699, 7.334, 13.918], [3.58, 5.546, 13.875], [-2.697, 4.804, 13.918], [-0.152, 4.722, 13.962], [-9.358, 7.625, 13.999], [-5.994, 5.302, 14.218], [1.99, 4.289, 15.819], [-1.431, 2.967, 15.82], [-0.735, 6.682, 15.91], [-7.513, 3.673, 15.891], [-10.341, 5.832, 15.929], [-7.068, 7.349, 15.932], [-4.223, 5.196, 16.149], [1.392, 6.467, 17.387], [0.72, 2.458, 17.358], [-7.659, 9.546, 17.39], [-5.401, 3.238, 17.446], [-4.876, 7.308, 17.496], [-1.984, 4.94, 17.484], [-8.243, 5.645, 17.541], [-3.216, 3.032, 18.961], [-0.472, 0.572, 18.982], [0.138, 4.582, 18.982], [-8.908, 7.78, 19.002], [-2.708, 6.987, 19.026], [-5.557, 9.366, 19.017], [-6.082, 5.357, 19.035], [-6.77, 7.491, 20.726], [-7.326, 3.527, 20.734], [2.214, 4.325, 20.728], [-10.13, 5.914, 20.738], [-0.567, 6.706, 20.705], [-1.132, 2.727, 20.701], [-3.948, 5.104, 20.726], [-5.524, 9.341, 22.477], [-6.077, 5.386, 22.476], [-0.471, 0.629, 22.482], [-8.882, 7.759, 22.473], [-3.259, 3.003, 22.459], [0.083, 4.584, 22.46], [-2.703, 6.957, 22.466], [-7.648, 9.607, 23.994], [-8.205, 5.644, 23.991], [1.314, 6.434, 23.988], [0.754, 2.479, 23.994], [-5.397, 3.27, 23.981], [-2.039, 4.852, 23.984], [-4.836, 7.23, 23.984], [-6.969, 7.496, 25.505], [-3.608, 9.075, 25.508], [1.988, 4.328, 25.509], [-10.329, 5.91, 25.513], [-0.811, 6.701, 25.507], [-1.376, 2.745, 25.505], [-4.168, 5.118, 25.506], [-5.729, 9.345, 27.244], [-6.289, 5.386, 27.243], [-0.693, 0.635, 27.246], [-9.091, 7.761, 27.245], [-3.493, 3.01, 27.244], [-0.133, 4.595, 27.245], [-2.932, 6.97, 27.244], [-6.97, 7.493, 28.983], [-3.609, 9.075, 28.983], [1.989, 4.326, 28.982], [-10.335, 5.906, 28.983], [-0.812, 6.699, 28.981], [-1.374, 2.742, 28.984], [-4.169, 5.111, 28.981], [-7.645, 9.598, 30.504], [-8.2, 5.637, 30.494], [1.314, 6.434, 30.506], [0.756, 2.474, 30.498], [-5.402, 3.262, 30.503], [-2.045, 4.854, 30.502], [-4.841, 7.223, 30.503], [-5.512, 9.334, 32.019], [-6.075, 5.373, 32.022], [-0.47, 0.624, 32.013], [-8.877, 7.733, 32.012], [-3.27, 3.004, 32.017], [0.076, 4.576, 32.018], [-2.714, 6.961, 32.026], [-6.761, 7.469, 33.756], [-7.313, 3.525, 33.764], [2.204, 4.313, 33.748], [-10.121, 5.883, 33.755], [-0.577, 6.698, 33.762], [-1.154, 2.733, 33.772], [-3.952, 5.107, 33.785]]}}], "notes_on_the_results": {"notes": ["in its cell the two crystals have mixed, so the interface isn't abrupt: the barrier there is that of the mixed layer found, and not of the contact's own crystal and face, and the interface energy includes the heat of that reaction, as far as this thin cell and short search let it go", "the search could add or remove atoms at the chemical potentials given, as if from a reservoir, and the interface energy includes what that gained; had the two crystals been their only source, with pure elements left over, the same cells would give 2.15 J/m², or less if those elements reacted in turn"]}, "run_times": ["structure search with the learned potential PET-MAD (220 atoms): 664 s on 16 vCPUs (Intel Xeon).", "r²SCAN relaxation in our DFT code (220 atoms): 326 s on 60 vCPUs (Intel Xeon).", "r²SCAN single point in our DFT code (220 atoms): 966 s on 60 vCPUs (Intel Xeon)."]}